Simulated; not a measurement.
{"formula": "C3H14Cl5N", "space_group": "Cc", "property": "spin–orbit splittings at the band edges", "method": {"name": "r²SCAN with spin–orbit coupling", "program": "dft", "known_error": "In our tests on 11 semiconductors with no atom heavier than tellurium, r²SCAN's split-off energies were typically 5% under the measured ones (in Carrier and Wei, arXiv:cond-mat/0403409), while its gaps are usually too narrow, and its spin splittings have had only one test against measurement (Sakano et al., arXiv:1205.3005)."}, "notes": ["The bands, and so the gap, were made self-consistent with spin–orbit coupling, with no atom moved.", "Coordinates of k are in the reciprocal axes of the conventional cell.", "The remaining notes are on the crystal's structure and ground state.", "In a crystal of molecules, the gap in r²SCAN+rVV10 was typically 35 to 45% narrower than by G₀W₀ in our tests."], "structure": {"cell": {"a": 7.201, "b": 13.183, "c": 12.088, "beta": 106.04}, "sites": [["C", "4a", 0, 0.0715, 0], ["C", "4a", 0.1955, 0.2245, -0.0009], ["C", "4a", 0.2422, 0.1255, 0.1767], ["H", "4a", -0.0011, 0.2035, 0.0905], ["H", "4a", 0.108, 0.0239, 0.9779], ["H", "4a", 0.086, 0.2525, 0.9243], ["H", "4a", 0.1154, 0.2843, 0.3614], ["H", "4a", 0.1656, 0.0843, 0.2284], ["H", "4a", 0.1934, 0.4894, 0.7388], ["H", "4a", 0.2549, 0.1323, 0.7138], ["H", "4a", 0.2671, 0.2871, 0.0525], ["H", "4a", 0.3008, 0.1784, 0.9726], ["H", "4a", 0.3139, 0.192, 0.2223], ["H", "4a", 0.3474, 0.0766, 0.1537], ["H", "4a", 0.3984, 0.4002, 0.4222], ["H", "4a", 0.4244, 0.4702, 0.5518], ["H", "4a", 0.502, 0.0634, 0.5456], ["N", "4a", 0.1007, 0.1594, 0.0683], ["Cl", "4a", 0.0385, 0.3665, 0.2087], ["Cl", "4a", 0.0729, 0.1279, 0.7177], ["Cl", "4a", 0.1668, 0.2306, 0.4573], ["Cl", "4a", 0.2754, 0.3998, 0.7529], ["Cl", "4a", 0.4905, 0.011, 0.4515]], "relaxed_in": "r²SCAN+rVV10", "starting_structure": "a calculated one from the Materials Project"}, "values": {"r²SCAN_gap_without_the_coupling_eV": 6.41, "r²SCAN_gap_with_the_coupling_eV": 6.4, "valence_top_at": "near k = (0, 0, 0.33)", "conduction_bottom_at": "Γ", "valence_spin_splitting_meV": 12, "valence_spin_splitting_coefficient_α_eV_Å": 0.15, "conduction_spin_splitting_meV": 0, "conduction_spin_splitting_coefficient_α_eV_Å": "under 0.05"}, "ground_state": {"method": "r²SCAN+rVV10", "program": "dft", "energy_above_hull_meV_per_atom": 50, "magnetic_order": "none"}, "notes_on_the_results": {"notes": ["Without the coupling, neither edge is a threefold level that lies clear of the other bands, so no split-off energy is given.", "Spins at the valence edge: the band's two branches lie 12 meV apart. The edge lies 0.090 Å⁻¹ from the zone-boundary point k = (0, 0, 0.5), where time reversal makes them meet, and 5.9 meV higher than the band there. Near that point they part by 2αk, with a linear coefficient α of 0.15 eV Å along [1 0 −1], 0.07 roughly along [2 0 1], and next to nothing at right angles to both. The spins keep mostly to one axis, along [0 1 0]. Their component along it makes up 100% of their squared length, with each direction of k weighted by its splitting squared. But the spin–orbit field that splits the branches keeps less to one axis than the spins do, since they follow it more fully along some axes than along others. The field's share, which is the largest α² over the sum of α² along α's three principal axes, is 83%, and counts as the overall share. Rashba's pattern makes up 50% of the spins' squared length, with the same weights.", "Spins at the conduction edge: the band's two branches lie within 1 meV of each other. Near Γ they have no splitting that is linear in k, or one with a coefficient under 0.05 eV Å."]}, "run_times": {"this_property": ["r²SCAN single point, 2 runs (46 atoms): 9 s (24 k-points) and 15 s (75 k-points) on 16 vCPUs (AMD EPYC).", "r²SCAN single point with band energies, 2 runs (46 atoms, 24 k-points): 17 s (bands at 35 k-points) and 37 s (bands at 10 k-points) on 16 vCPUs.", "r²SCAN+SOC single point with band energies (46 atoms, 24 k-points, with a search for the band edges over many further k-points): 2.1 min on 16 vCPUs (AMD EPYC).", "Together these used 54 vCPU-minutes."]}}